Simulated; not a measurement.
{"formula": "V2W", "space_group": "Fd-3m", "property": "relaxed structure and formation energy", "method": {"name": "r²SCAN", "program": "dft", "known_error": "On alloys and other crystals with few anions or none in our tests, it missed measured formation enthalpies by 0.05 eV per atom and volumes by 1.5% on average. Its competing phases and elements may have used any of our builds. Put on one zero, their energies agreed within 0.13 meV per atom in nine of ten, but about one magnetic run in fifty ended in another state."}, "notes": ["A learned potential took the relaxation's first steps, and DFT finished it. No distortion of lower symmetry was looked for, except any that an order of spins or orbitals brings, so the crystal may be unstable against one.", "The values with spin–orbit coupling rest on a further run, with no atom moved. All the others leave it out.", "The hull is built from a list of measured and predicted phases of these elements, in the same method. Most of those were relaxed by a learned potential and then loosely by DFT, which in a few left the potential's cell as it was.", "In our tests the cohesive energies of 22 transition metals missed by 0.4 eV per atom on average, and a compound carries its elements' errors in proportion.", "The states at the Fermi level are averaged over about 0.1 eV.", "The formation energy is relative to bcc V and bcc W."], "caution": "Some of these results are doubtful; see the notes after them.", "values": {"formation_energy_eV_per_atom": -0.052, "energy_above_hull_meV_per_atom": 8, "cohesive_energy_eV_per_atom": 5.82, "band_gap_eV": 0.0, "states_at_fermi_level_per_eV_per_atom": 0.48, "unenhanced_sommerfeld_coefficient_mJ_per_K2_per_mol_of_atoms": 1.14, "density_g_per_cm3": 11.25, "volume_Å3_per_atom": 14.05, "magnetic_order": "none", "formation_energy_with_spin_orbit_eV_per_atom": -0.043, "band_gap_with_spin_orbit_eV": 0.0, "states_at_fermi_level_with_spin_orbit_per_eV_per_atom": 0.51, "dimensions_of_bonding": 3, "is_polar": false, "nearest_neighbours_Å": {"V–V": 2.46, "V–W": 2.89}, "neighbours": {"V": "6 V at 2.46 Å and 6 W at 2.89 Å [icosahedron]", "W": "12 V at 2.89 Å and 4 W at 3.01 Å"}, "lowest_mixture_of_other_formulas": [{"formula": "VW", "space_group": "Imma", "share_of_atoms": 0.583, "formation_energy_eV_per_atom": -0.083, "structure_is_from": "OQMD"}, {"formula": "V9W", "space_group": "P2_1/m", "share_of_atoms": 0.417, "formation_energy_eV_per_atom": -0.027, "structure_is_by_analogy": true}], "energy_above_that_mixture_meV_per_atom": 8}, "structure": {"origin_choice": 2, "cell": {"a": 6.961}, "sites": [["V", "16c", 0, 0, 0], ["W", "8b", 0.375, 0.375, 0.375]], "relaxed_in": "r²SCAN", "before_relaxation": {"source": "a calculated one from the Open Quantum Materials Database", "space_group": "Fd-3m", "origin_choice": 2, "cell": {"a": 6.971}, "sites": [["V", "16c", 0, 0, 0], ["W", "8b", 0.375, 0.375, 0.375]]}}, "notes_on_the_results": {"notes": ["Another structure of this formula, one from Alexandria in space group P-3m1, lies 8 meV per atom below the crystal. That structure has a formation energy of −0.060 eV per atom and 14.2 Å³ per atom, and is listed with 3 atoms in its primitive cell. On its own mesh of k-points, that structure's gap is zero in r²SCAN.", "The relaxed crystal is itself among the listed phases, one from OQMD.", "No lower state came from starting with parallel or opposed spins."]}, "run_times": {"relaxation_and_ground_state": ["The learned potential PET-OMat, first guess at the structure, which DFT may not use (6 atoms): 13 s on 4 vCPUs (AMD EPYC).", "r²SCAN single point, 11 runs: from 3 s (6 atoms, 5×5×5 k-mesh, spin-polarised) to 53 s (12 atoms, 216 k-points, spin-polarised, light settings) on 4 vCPUs, summing to 2.8 min.", "r²SCAN relaxation (6 atoms, 432 k-points, 4 steps): 6 s on 4 vCPUs (Intel Xeon 6975P-C).", "r²SCAN single point with band energies (6 atoms, 8×8×8 k-mesh, bands at 108 k-points): 9 s on 4 vCPUs (Intel Xeon Platinum 8488C).", "r²SCAN single point with density of states (6 atoms, 6×6×6 k-mesh, 12×12×12 k-mesh for the density of states): 5 s on 4 vCPUs (Intel Xeon 6975P-C).", "r²SCAN+SOC single point with density of states (6 atoms, 6×6×6 k-mesh, 12×12×12 k-mesh for the density of states): 8 s on 16 vCPUs (AMD EPYC).", "Together these used 15 vCPU-minutes."]}}